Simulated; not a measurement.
{"series": "A molecule parts over two of the surface's atoms (the etchant: HX; the proton's relay: none; the surface: bare α-Al₂O₃(0001); the earlier steps: 1 × HX on one Al; the atoms to which its halves are drawn: Al and O)", "what_changes": "the halogen X", "about": "These values are gathered from the members' own records, and the series may have further members that aren't given here. A pair of members is compared in the methods that have both. The methods disagree on it if two put it in opposite orders, each by more than any stated margin, and it's otherwise too close to tell if one is within that margin. Signs are counted likewise. A percentage is null where the mean size is within the margin. Agreement between methods doesn't show that they're right.", "quantities": [{"quantity": "the barrier from the lowest earlier minimum on the surface to the saddle, in eV", "methods_and_checks": ["Plane-wave PAW DFT on slabs in the DFT code, with no zero-point terms. A learned potential proposed the structures, r²SCAN+rVV10 converged them, and any other method is a single point on those. This sort of step hasn't been checked against measurements. Where 17 saddles from the same search were set against experiments, mostly for small molecules on silicon and metals, r²SCAN+rVV10's energy from the gas was off by 0.38 eV on average (70% of their mean size), and too low in 16. RPBE has no dispersion term, so can put a state that dispersion binds, as it does a large adsorbed molecule, far too high. The methods' agreement is therefore also counted without it."], "members": [{"member": "F", "note": "Its own record lists a doubt.", "r²SCAN+rVV10": 0.53, "HSE06-D3(BJ)": 0.57, "rev-vdW-DF2": 0.57, "RPBE": 0.68, "ωB97M-V": 0.62}, {"member": "Cl", "note": "Its own record lists a doubt.", "r²SCAN+rVV10": 0.81, "HSE06-D3(BJ)": 0.8, "rev-vdW-DF2": 0.79, "RPBE": 0.87, "ωB97M-V": 0.83}], "agreement": {"margin": 0.03, "all methods but RPBE": {"on_each_member's_sign": {"agree": 2, "disagree": 0}, "on_each_pair's_order": {"agree": 1, "disagree": 0}}, "all methods": {"on_each_member's_sign": {"agree": 2, "disagree": 0}, "on_each_pair's_order": {"agree": 1, "disagree": 0}}, "HSE06-D3(BJ) against r²SCAN+rVV10": {"on_each_member's_sign": {"agree": 2, "disagree": 0}, "on_each_pair's_order": {"agree": 1, "disagree": 0}, "mean_difference": 0.015, "mean_absolute_difference_as_percent_of_the_mean_size": 3.7, "mean_absolute_difference_in_changes_between_members_as_percent_of_their_mean_size": 17.9}, "rev-vdW-DF2 against r²SCAN+rVV10": {"on_each_member's_sign": {"agree": 2, "disagree": 0}, "on_each_pair's_order": {"agree": 1, "disagree": 0}, "mean_difference": 0.01, "mean_absolute_difference_as_percent_of_the_mean_size": 4.5, "mean_absolute_difference_in_changes_between_members_as_percent_of_their_mean_size": 21.4}, "ωB97M-V against r²SCAN+rVV10": {"on_each_member's_sign": {"agree": 2, "disagree": 0}, "on_each_pair's_order": {"agree": 1, "disagree": 0}, "mean_difference": 0.055, "mean_absolute_difference_as_percent_of_the_mean_size": 8.2, "mean_absolute_difference_in_changes_between_members_as_percent_of_their_mean_size": 25.0}, "RPBE against r²SCAN+rVV10": {"on_each_member's_sign": {"agree": 2, "disagree": 0}, "on_each_pair's_order": {"agree": 1, "disagree": 0}, "mean_difference": 0.105, "mean_absolute_difference_as_percent_of_the_mean_size": 15.7, "mean_absolute_difference_in_changes_between_members_as_percent_of_their_mean_size": 32.1}}}, {"quantity": "the largest rise on the whole way from the reactants to the products, any desorption included, in eV", "methods_and_checks": ["Plane-wave PAW DFT on slabs in the DFT code, with no zero-point terms. A learned potential proposed the structures, r²SCAN+rVV10 converged them, and any other method is a single point on those. This sort of step hasn't been checked against measurements. Where 17 saddles from the same search were set against experiments, mostly for small molecules on silicon and metals, r²SCAN+rVV10's energy from the gas was off by 0.38 eV on average (70% of their mean size), and too low in 16. RPBE has no dispersion term, so can put a state that dispersion binds, as it does a large adsorbed molecule, far too high. The methods' agreement is therefore also counted without it."], "members": [{"member": "F", "note": "Its own record lists a doubt.", "r²SCAN+rVV10": 0.53, "HSE06-D3(BJ)": 0.57, "rev-vdW-DF2": 0.57, "RPBE": 0.68, "ωB97M-V": 0.62}, {"member": "Cl", "note": "Its own record lists a doubt.", "r²SCAN+rVV10": 0.81, "HSE06-D3(BJ)": 0.8, "rev-vdW-DF2": 0.79, "RPBE": 0.87, "ωB97M-V": 0.83}], "agreement": {"margin": 0.03, "all methods but RPBE": {"on_each_member's_sign": {"agree": 2, "disagree": 0}, "on_each_pair's_order": {"agree": 1, "disagree": 0}}, "all methods": {"on_each_member's_sign": {"agree": 2, "disagree": 0}, "on_each_pair's_order": {"agree": 1, "disagree": 0}}, "HSE06-D3(BJ) against r²SCAN+rVV10": {"on_each_member's_sign": {"agree": 2, "disagree": 0}, "on_each_pair's_order": {"agree": 1, "disagree": 0}, "mean_difference": 0.015, "mean_absolute_difference_as_percent_of_the_mean_size": 3.7, "mean_absolute_difference_in_changes_between_members_as_percent_of_their_mean_size": 17.9}, "rev-vdW-DF2 against r²SCAN+rVV10": {"on_each_member's_sign": {"agree": 2, "disagree": 0}, "on_each_pair's_order": {"agree": 1, "disagree": 0}, "mean_difference": 0.01, "mean_absolute_difference_as_percent_of_the_mean_size": 4.5, "mean_absolute_difference_in_changes_between_members_as_percent_of_their_mean_size": 21.4}, "ωB97M-V against r²SCAN+rVV10": {"on_each_member's_sign": {"agree": 2, "disagree": 0}, "on_each_pair's_order": {"agree": 1, "disagree": 0}, "mean_difference": 0.055, "mean_absolute_difference_as_percent_of_the_mean_size": 8.2, "mean_absolute_difference_in_changes_between_members_as_percent_of_their_mean_size": 25.0}, "RPBE against r²SCAN+rVV10": {"on_each_member's_sign": {"agree": 2, "disagree": 0}, "on_each_pair's_order": {"agree": 1, "disagree": 0}, "mean_difference": 0.105, "mean_absolute_difference_as_percent_of_the_mean_size": 15.7, "mean_absolute_difference_in_changes_between_members_as_percent_of_their_mean_size": 32.1}}}, {"quantity": "the saddle's energy from the gas, in eV", "methods_and_checks": ["Plane-wave PAW DFT on slabs in the DFT code, with no zero-point terms. A learned potential proposed the structures, r²SCAN+rVV10 converged them, and any other method is a single point on those. This sort of step hasn't been checked against measurements. Where 17 saddles from the same search were set against experiments, mostly for small molecules on silicon and metals, r²SCAN+rVV10's energy from the gas was off by 0.38 eV on average (70% of their mean size), and too low in 16. RPBE has no dispersion term, so can put a state that dispersion binds, as it does a large adsorbed molecule, far too high. The methods' agreement is therefore also counted without it."], "members": [{"member": "F", "note": "Its own record lists a doubt.", "r²SCAN+rVV10": -0.21, "HSE06-D3(BJ)": -0.07, "rev-vdW-DF2": -0.09, "RPBE": 0.3, "ωB97M-V": -0.04}, {"member": "Cl", "note": "Its own record lists a doubt.", "r²SCAN+rVV10": -0.1, "HSE06-D3(BJ)": -0.12, "rev-vdW-DF2": -0.03, "RPBE": 0.41, "ωB97M-V": 0.03}], "agreement": {"margin": 0.03, "all methods but RPBE": {"on_each_member's_sign": {"agree": 1, "disagree": 0, "too_close_to_tell": 1}, "on_each_pair's_order": {"agree": 0, "disagree": 1}}, "all methods": {"on_each_member's_sign": {"agree": 0, "disagree": 2}, "on_each_pair's_order": {"agree": 0, "disagree": 1}}, "HSE06-D3(BJ) against r²SCAN+rVV10": {"on_each_member's_sign": {"agree": 2, "disagree": 0}, "on_each_pair's_order": {"agree": 0, "disagree": 1}, "mean_difference": 0.06, "mean_absolute_difference_as_percent_of_the_mean_size": 51.6, "mean_absolute_difference_in_changes_between_members_as_percent_of_their_mean_size": 145.5}, "rev-vdW-DF2 against r²SCAN+rVV10": {"on_each_member's_sign": {"agree": 1, "disagree": 0, "too_close_to_tell": 1}, "on_each_pair's_order": {"agree": 1, "disagree": 0}, "mean_difference": 0.095, "mean_absolute_difference_as_percent_of_the_mean_size": 61.3, "mean_absolute_difference_in_changes_between_members_as_percent_of_their_mean_size": 45.5}, "ωB97M-V against r²SCAN+rVV10": {"on_each_member's_sign": {"agree": 1, "disagree": 0, "too_close_to_tell": 1}, "on_each_pair's_order": {"agree": 1, "disagree": 0}, "mean_difference": 0.15, "mean_absolute_difference_as_percent_of_the_mean_size": 96.8, "mean_absolute_difference_in_changes_between_members_as_percent_of_their_mean_size": 36.4}, "RPBE against r²SCAN+rVV10": {"on_each_member's_sign": {"agree": 0, "disagree": 2}, "on_each_pair's_order": {"agree": 1, "disagree": 0}, "mean_difference": 0.51, "mean_absolute_difference_as_percent_of_the_mean_size": 329.0, "mean_absolute_difference_in_changes_between_members_as_percent_of_their_mean_size": 0.0}}}, {"quantity": "the adsorption energy, in eV", "methods_and_checks": ["Plane-wave PAW DFT on slabs in the DFT code, with no zero-point terms. A learned potential proposed the structures, r²SCAN+rVV10 converged them, and any other method is a single point on those. This sort of step hasn't been checked against measurements. Where 17 saddles from the same search were set against experiments, mostly for small molecules on silicon and metals, r²SCAN+rVV10's energy from the gas was off by 0.38 eV on average (70% of their mean size), and too low in 16. RPBE has no dispersion term, so can put a state that dispersion binds, as it does a large adsorbed molecule, far too high. The methods' agreement is therefore also counted without it."], "members": [{"member": "F", "note": "Its own record lists a doubt.", "r²SCAN+rVV10": -0.74, "HSE06-D3(BJ)": -0.64, "rev-vdW-DF2": -0.67, "RPBE": -0.38, "ωB97M-V": -0.66}, {"member": "Cl", "note": "Its own record lists a doubt.", "r²SCAN+rVV10": -0.91, "HSE06-D3(BJ)": -0.92, "rev-vdW-DF2": -0.83, "RPBE": -0.46, "ωB97M-V": -0.8}], "agreement": {"margin": 0.03, "all methods but RPBE": {"on_each_member's_sign": {"agree": 2, "disagree": 0}, "on_each_pair's_order": {"agree": 1, "disagree": 0}}, "all methods": {"on_each_member's_sign": {"agree": 2, "disagree": 0}, "on_each_pair's_order": {"agree": 1, "disagree": 0}}, "HSE06-D3(BJ) against r²SCAN+rVV10": {"on_each_member's_sign": {"agree": 2, "disagree": 0}, "on_each_pair's_order": {"agree": 1, "disagree": 0}, "mean_difference": 0.045, "mean_absolute_difference_as_percent_of_the_mean_size": 6.7, "mean_absolute_difference_in_changes_between_members_as_percent_of_their_mean_size": 64.7}, "rev-vdW-DF2 against r²SCAN+rVV10": {"on_each_member's_sign": {"agree": 2, "disagree": 0}, "on_each_pair's_order": {"agree": 1, "disagree": 0}, "mean_difference": 0.075, "mean_absolute_difference_as_percent_of_the_mean_size": 9.1, "mean_absolute_difference_in_changes_between_members_as_percent_of_their_mean_size": 5.9}, "ωB97M-V against r²SCAN+rVV10": {"on_each_member's_sign": {"agree": 2, "disagree": 0}, "on_each_pair's_order": {"agree": 1, "disagree": 0}, "mean_difference": 0.095, "mean_absolute_difference_as_percent_of_the_mean_size": 11.5, "mean_absolute_difference_in_changes_between_members_as_percent_of_their_mean_size": 17.6}, "RPBE against r²SCAN+rVV10": {"on_each_member's_sign": {"agree": 2, "disagree": 0}, "on_each_pair's_order": {"agree": 1, "disagree": 0}, "mean_difference": 0.405, "mean_absolute_difference_as_percent_of_the_mean_size": 49.1, "mean_absolute_difference_in_changes_between_members_as_percent_of_their_mean_size": 52.9}}}, {"quantity": "the reaction energy, in eV", "methods_and_checks": ["Plane-wave PAW DFT on slabs in the DFT code, with no zero-point terms. A learned potential proposed the structures, r²SCAN+rVV10 converged them, and any other method is a single point on those. This sort of step hasn't been checked against measurements. Where 17 saddles from the same search were set against experiments, mostly for small molecules on silicon and metals, r²SCAN+rVV10's energy from the gas was off by 0.38 eV on average (70% of their mean size), and too low in 16. RPBE has no dispersion term, so can put a state that dispersion binds, as it does a large adsorbed molecule, far too high. The methods' agreement is therefore also counted without it."], "members": [{"member": "F", "note": "Its own record lists a doubt. Its path ends as *AlF–F + H (on 1 O). It's to the lowest product found, which is at another bond or site than the path. The path's own is -0.44 eV in r²SCAN+rVV10.", "r²SCAN+rVV10": -0.86, "HSE06-D3(BJ)": -0.73, "rev-vdW-DF2": -0.69, "RPBE": -0.29, "ωB97M-V": -0.7}, {"member": "Cl", "note": "Its own record lists a doubt. Its path ends as *AlCl–Cl + H (on 1 O).", "r²SCAN+rVV10": -0.37, "HSE06-D3(BJ)": -0.41, "rev-vdW-DF2": -0.26, "RPBE": 0.22, "ωB97M-V": -0.24}], "agreement": {"margin": 0.03, "all methods but RPBE": {"on_each_member's_sign": {"agree": 2, "disagree": 0}, "on_each_pair's_order": {"agree": 1, "disagree": 0}}, "all methods": {"on_each_member's_sign": {"agree": 1, "disagree": 1}, "on_each_pair's_order": {"agree": 1, "disagree": 0}}, "HSE06-D3(BJ) against r²SCAN+rVV10": {"on_each_member's_sign": {"agree": 2, "disagree": 0}, "on_each_pair's_order": {"agree": 1, "disagree": 0}, "mean_difference": 0.045, "mean_absolute_difference_as_percent_of_the_mean_size": 13.8, "mean_absolute_difference_in_changes_between_members_as_percent_of_their_mean_size": 34.7}, "rev-vdW-DF2 against r²SCAN+rVV10": {"on_each_member's_sign": {"agree": 2, "disagree": 0}, "on_each_pair's_order": {"agree": 1, "disagree": 0}, "mean_difference": 0.14, "mean_absolute_difference_as_percent_of_the_mean_size": 22.8, "mean_absolute_difference_in_changes_between_members_as_percent_of_their_mean_size": 12.2}, "ωB97M-V against r²SCAN+rVV10": {"on_each_member's_sign": {"agree": 2, "disagree": 0}, "on_each_pair's_order": {"agree": 1, "disagree": 0}, "mean_difference": 0.145, "mean_absolute_difference_as_percent_of_the_mean_size": 23.6, "mean_absolute_difference_in_changes_between_members_as_percent_of_their_mean_size": 6.1}, "RPBE against r²SCAN+rVV10": {"on_each_member's_sign": {"agree": 1, "disagree": 1}, "on_each_pair's_order": {"agree": 1, "disagree": 0}, "mean_difference": 0.58, "mean_absolute_difference_as_percent_of_the_mean_size": 94.3, "mean_absolute_difference_in_changes_between_members_as_percent_of_their_mean_size": 4.1}}}]}